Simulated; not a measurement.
{"formula": "Co2FeSn", "space_group": "Fm-3m", "property": "magnetic ground state among collinear orders", "method": {"name": "r²SCAN", "program": "dft", "known_error": "On metals of V to Ni other than oxides and halides in our tests, it told rightly whether a magnet has a net moment or is an antiferromagnet in 82 of 96, made strong magnets' net moments 14% too large on average, and gave moments to 13 of 22 that have no magnetic order. Its competing phases and elements may have used one too. Put on one zero, their energies agreed within 0.13 meV per atom in nine of ten, but about one magnetic run in fifty ended in another state."}, "notes": ["The moments are spins alone, and a site's is that within a sphere whose radius is about 0.4 of its atom's shortest bond.", "The values with spin–orbit coupling rest on a further run, with no atom moved and the spins started along c. All the others leave it out.", "The polarisation is averaged over about 0.1 eV.", "r²SCAN puts the magnetic metals Cr, Fe and Co too low in energy beside many of their compounds, so one that has been made can seem unstable, most of all where that element is among its competing phases. r²SCAN puts grey tin, the reference for Sn, about 0.1 eV per atom too far below white tin, the metal (against the real difference in Mehl et al., arXiv:2010.07168). So a metal's formation energy can be about 0.1 eV too high for each Sn atom, as our fit to measured intermetallics also finds, with a wide scatter. That changes its energy above the hull only where elemental Sn is a competing phase.", "r²SCAN can give a metal moments that are too large, or that the real one lacks, and can choose the wrong order."], "caution": "Some of these results are doubtful; see the notes after them.", "structure": {"cell": {"a": 5.961}, "sites": [["Co", "8c", 0.25, 0.25, 0.25], ["Fe", "4a", 0, 0, 0], ["Sn", "4b", 0.5, 0.5, 0.5]], "relaxed_in": "r²SCAN", "starting_structure": "a calculated one from the Alexandria database"}, "values": {"magnetic_order": "ferromagnetic", "kind_of_order_is_decided_in_this_method": true, "net_moment_μB_per_formula_unit": 6.0, "magnetisation_T": 1.32, "site_moments_μB": {"Co": 1.55, "Fe": 3.19}, "spin_polarisation_at_fermi_level_percent": 100, "whole_band_gap_of_the_insulating_spin_eV": 0.81, "with_spin_orbit": {"sizes_of_spin_moments_μB": {"Co": 1.55, "Fe": 3.19}, "net_spin_moment_μB_per_formula_unit": 6.0}, "without_it_on_the_same_k_points": {"sizes_of_spin_moments_μB": {"Co": 1.55, "Fe": 3.19}, "net_spin_moment_μB_per_formula_unit": 6.0}, "list_of_orders": [{"order": "parallel spins", "energy_meV_per_magnetic_atom": 0}, {"order": "spins opposed in 1/4 of the Co–Fe pairs at 2.58 Å and 1/3 of the Co–Co pairs at 2.98 Å", "energy_meV_per_magnetic_atom": 138}, {"order": "spins opposed in 1/4 of the Co–Fe pairs at 2.58 Å and half of the Co–Co pairs at 2.98 Å", "energy_meV_per_magnetic_atom": 167}]}, "measured": ["Measured on Co2FeSn (Fm-3m): saturation moment per atom 1.295 μB (film, 5 K, magnetometry)."], "ground_state": {"method": "r²SCAN", "program": "dft", "energy_above_hull_meV_per_atom": 59}, "notes_on_the_results": {"notes": ["By their coarse meshes of k-points, the list's energies can be several meV off.", "This is the lowest state found from nine collinear starts. The list's distances and energies, per Co or Fe atom, are from rougher runs with fewer k-points, on the structure relaxed from parallel spins. With the two compared states relaxed and with the full k-points, the best other state of short period lies 153 meV per Co or Fe atom higher. An order that turns over less often, as with two layers up and two down, lies closer to parallel spins, at +119 meV per Co or Fe atom with the full k-points, but isn't counted as the best other state. The list leaves out further states, from +256 up.", "It is a half-metal, with its gap in the minority spin."]}}